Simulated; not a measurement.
{"formula": "Ni4PtCu", "space_group": "Cmmm", "property": "optical response and colour of a metal", "method": {"name": "r²SCAN", "program": "dft", "known_error": "In our tests on 21 metals, its reflectance near 633 nm missed the measured one by 4 percentage points in the median, but by 19 to 28 in copper, TiN and AuAl₂, and in an earlier test by 38 in VN."}, "notes": ["The spectrum is that of independent particles, without local fields or spin–orbit coupling. The free electrons' damping isn't calculated, but taken as 0.1 eV. The transitions between bands are smeared by 0.1 eV, and their lifetimes, which would smooth peaks and dips, are left out.", "A reflectance is a flat surface's at normal incidence, and the colour is that of its mirror reflection in daylight. They and ε are means over polarisations. The film is free-standing and has that mean ε, and the sunlight is AM1.5G. The sphere is far smaller than the wavelength, and a value for a range is a mean over photon energy.", "These are the figures of the magnetic order that is given, and can change much with that order. The plasma energy and colour can be far off if the moments are false.", "The lowest plasmon is taken as the first energy at which ε₁ rises through zero with an ε₂ under 2, or under 5 if that zero is sharp.", "The remaining notes are on the crystal's structure and ground state.", "r²SCAN can give a metal moments that are too large, or that the real one lacks, and can choose the wrong order."], "values": {"unscreened_plasma_energy_of_free_electrons_eV": 5.56, "least_unscreened_plasma_energy_over_polarisations_eV": 5.37, "polarisation_of_plasmon_and_onset": "none, as they are those of the mean ε", "lowest_plasmon_eV": null, "interband_onset_eV": null, "reflectance_percent": {"450 nm": 61, "550 nm": 68, "633 nm": 72, "650 nm": 72}, "permittivity_at_633_nm": {"ε1": -16, "ε2": 20}, "interband_ε2": {"0.5 eV": 102, "0.75 eV": 57, "1 eV": 47, "1.25 eV": 38, "1.5 eV": 30, "2 eV": 19, "3 eV": 12, "5 eV": 4.9}, "plasmonic_quality_−ε1/ε2_at_633_nm": 0.81, "colour_CIELAB": {"L*": 86, "a*": 2, "b*": 6, "C*": 6}, "sunlight_absorbed_by_an_opaque_piece_percent": 28, "daylight_through_a_10_nm_film_percent": 24, "width_of_hyperbolic_range_eV": 0.0, "absorption_of_a_small_sphere_in_water_um2_per_um3": {"400 to 700 nm": 16, "700 to 1350 nm": 3.2}, "mean_interband_ε2_from_800_to_2500_nm": 51}, "structure": {"cell": {"a": 3.602, "b": 10.775, "c": 3.58}, "sites": [["Ni", "4i", 0, 0.3274, 0], ["Ni", "4j", 0, 0.1734, 0.5], ["Pt", "2a", 0, 0, 0], ["Cu", "2c", 0.5, 0, 0.5]], "relaxed_in": "r²SCAN", "starting_structure": "a calculated one from the Alexandria database"}, "ground_state": {"method": "r²SCAN", "program": "dft", "energy_above_hull_meV_per_atom": 46, "magnetic_order": "ferromagnetic"}, "notes_on_the_results": {"notes": ["The free electrons' plasma energy is 5.56 eV (5.7 along a, 5.6 along b and 5.4 along c). The mean ε₁ first rises through zero at 8.81 eV, but with an ε₂ of 2.8 that is too damped to count as a plasmon. With such a loss a zero counts only if its width is under a fifth of its energy, and this one's width is 8.12 eV. The mean ε has no plasmon up to 24 eV.", "The mean ε₂ of the transitions between bands is already over 1 at 0.3 eV, the lowest energy that is looked at, so no onset is given.", "At 633 nm, depending on the polarisation, it reflects 73% along a, 70% along b and 74% along c, a contrast of 4 points.", "The absorption of a small sphere of it in water has no strong, clear peak between 0.5 and 5 eV, but rises to 96 μm² per μm³ by 5 eV. The sphere's plasmon needs ε₁ near −3.5 and a small ε₂."]}, "run_times": {"this_property": ["r²SCAN single point with independent-particle optics (6 atoms, 1,344 k-points, 672-point k-mesh for the optics, 107 bands, k·p interpolation between the k-points, spin-polarised): 3.5 min on 4 vCPUs (AMD EPYC)."]}}